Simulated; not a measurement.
{"material": "amorphous SiO₂/largely crystalline HfO₂ with an oxide layer of 75% Tl and 25% Lu", "family": "dipole layers between amorphous silica and largely crystalline hafnia", "design": {"dopant": "Tl", "codopant": "Lu", "share": 25}, "added_cations_1e14_per_cm2": {"Lu": 1.81, "Tl": 5.44}, "method": "Learned potentials made this structure. NEP89 quenched the two films, and PET-MAD relaxed them, and then, with every mass set to 25 u, melted the middle of the stack at 5000 K, held it at 3200 K for 4.5 ps, cooled it to 1400 K in 9 ps and then to 100 K, and relaxed it. r²SCAN at 500 eV (PAW, Γ point, dipole correction) then relaxed it for up to 12 steps, towards 0.12 eV/Å. Atoms tagged 0 stayed where the potentials put them, and those tagged 2 moved as one body. The undoped stacks' and crystalline oxides' values were calculated beforehand in the DFT code, with the same PAW files. A threshold shift is the vacuum step of a blank, which is the same stack with a layer of HfO₂, less this stack's.", "check_against_measurements": "This method missed its check: for six elements, differences between mean shifts were 0.32 V off, where 0.25 was allowed and predicting no change gives 0.44. That supports a large change's direction, and not its size. The other quantities are unchecked. No measured shift was compared for Lu. No measured shift was compared for Tl.", "limits": "There is no silicon channel, gate metal or fixed charge, and the layer was put at the interface by hand. The potentials have no explicit long-range electrostatics. PET-MAD's energies favour large dipoles more than r²SCAN's do, so it probably exaggerates differences between layers. The slab's free faces can set its gap. The melt's height is fixed by an assumed volume for each oxide, which the added thickness mostly repeats.", "note": "This is one small glass. Its step scatters from glass to glass by 0.6 to 1.2 V, depending on the layer, so only the mean of many is a prediction. A state's shares are as the DFT code divides it among the atoms, and another division would give other shares.", "zero_of_the_shifts": "The blank only adds HfO₂ to HfO₂, which should shift nothing, yet its vacuum step lies 0.26 ± 0.05 V from that of the stack with no layer, for an unknown cause. So the zero of these shifts is unsure by about that much, and those from the blank were mostly more negative than the measured ones.", "threshold_shift_of_all_cells_V": {"mean": -0.872, "standard_error": 0.071, "cells": 125, "mean_from_the_stack_with_no_layer": -0.607}, "r2SCAN": {"vacuum_step_hafnia_less_silica_eV": -0.941, "slab_gap_eV": 3.357, "highest_filled_state_shares": {"O": 0.59, "Si": 0.02, "Hf": 0.01, "Tl": 0.37, "Lu": 0.01}, "lowest_empty_state_shares": {"O": 0.31, "Si": 0.01, "Hf": 0.05, "Tl": 0.6, "Lu": 0.03}, "threshold_shift_V": -0.685, "largest_force_left_eV_per_angstrom": 0.051, "dopants": {"Lu": {"effective_coordination_number": 4.62, "oxygen_bond_angstrom": 2.173, "share_of_its_oxygens_on_Si": 0.5, "share_of_its_oxygens_on_Hf": 0.6}, "Tl": {"effective_coordination_number": 3.61, "oxygen_bond_angstrom": 2.694, "share_of_its_oxygens_on_Si": 0.56, "share_of_its_oxygens_on_Hf": 0.56}}, "Si_O_Si_bridges": 43, "oxygens_on_one_Si": 10, "O_O_bonds": 0}, "structure_from_the_learned_potentials": {"cell_angstrom": [10.5, 10.5, 29.0], "elements": "O Si O O O O O O O O O O O Si Si Si O O Si Si O O O O Si Si O Si Si O Si O Si O O O O Si O Si Si O O O Si O O O O O Si O O O O O O O Si O Si O Si O O Si Si Si Si O O O O Hf O O O Hf O O O Hf O O Hf O O Hf Hf O O Hf O O O O Hf O O O O Hf Hf O Hf O Hf Hf O Hf O O O Hf O O Hf O O Hf O O O Hf Hf O Hf O O O O Hf Hf O O Hf O O O O O Hf O O Tl Tl O O Tl Lu Lu O Tl Tl O O Tl O", "tags": "10011000111011110011001000001110011011000111110101101001111000011100110012112122211122112221111112212122222121121222112122112111221221122111222111111111111111", "positions_angstrom": [[7.446, 8.889, 11.924], [8.002, 7.991, 6.052], [7.133, 3.147, 7.423], [8.018, 6.46, 9.446], [1.255, 6.449, 10.739], [8.863, 3.274, 5.515], [6.727, 7.056, 5.666], [1.797, 2.548, 8.502], [9.858, 7.547, 12.272], [4.565, 5.073, 13.064], [1.456, 6.176, 13.435], [3.029, 1.208, 6.588], [9.652, 10.198, 12.127], [6.138, 9.904, 12.017], [9.679, 3.514, 11.63], [1.152, 2.154, 15.109], [7.755, 9.486, 5.39], [6.931, 1.698, 5.166], [4.857, 4.823, 11.509], [2.13, 10.073, 16.525], [6.109, 5.636, 7.798], [7.339, 0.576, 7.527], [10.299, 3.552, 10.12], [2.779, 5.827, 8.404], [5.842, 5.8, 6.211], [6.678, 1.872, 8.294], [9.803, 2.257, 7.971], [6.895, 0.259, 5.968], [4.576, 8.805, 9.45], [1.752, 0.264, 12.253], [0.451, 6.294, 12.185], [10.271, 7.116, 8.183], [10.006, 3.238, 6.652], [10.274, 1.355, 14.925], [5.458, 3.287, 11.409], [5.298, 10.439, 5.97], [5.903, 5.686, 10.602], [6.819, 2.399, 11.316], [10.113, 4.796, 7.098], [2.876, 5.554, 6.804], [8.895, 7.682, 8.842], [7.138, 1.991, 9.793], [8.061, 3.306, 11.798], [5.152, 9.747, 10.671], [9.057, 8.807, 11.603], [10.346, 2.223, 12.312], [8.03, 8.326, 7.637], [3.442, 5.1, 10.742], [1.516, 6.285, 6.219], [5.327, 9.576, 13.346], [0.328, 0.761, 11.778], [4.183, 9.732, 8.136], [6.601, 0.989, 12.08], [0.881, 2.665, 6.003], [4.234, 6.1, 6.08], [9.233, 8.738, 9.994], [2.209, 0.974, 15.72], [3.366, 7.831, 9.993], [2.68, 6.318, 9.955], [3.01, 3.944, 6.611], [10.464, 6.344, 6.76], [6.355, 4.455, 5.396], [4.367, 0.51, 7.174], [10.014, 4.952, 12.251], [0.39, 0.983, 10.116], [6.419, 6.353, 9.223], [2.219, 2.569, 6.922], [7.271, 3.165, 5.81], [0.325, 2.314, 9.214], [5.776, 7.825, 9.051], [9.401, 7.14, 5.753], [5.075, 1.674, 8.076], [6.04, 9.966, 18.553], [9.254, 10.317, 23.406], [0.677, 9.316, 16.48], [0.567, 10.215, 20.003], [5.754, 8.854, 22.012], [9.222, 5.993, 19.653], [2.254, 1.077, 21.826], [2.255, 3.602, 22.014], [7.505, 1.111, 23.782], [7.474, 8.595, 18.07], [4.05, 5.023, 19.622], [0.424, 7.462, 20.166], [7.503, 7.735, 22.302], [4.002, 6.362, 23.773], [2.172, 4.987, 17.927], [3.967, 3.84, 17.902], [2.254, 10.319, 23.407], [4.005, 9.17, 23.833], [9.252, 1.071, 21.823], [5.552, 1.049, 19.712], [7.551, 1.957, 19.9], [7.647, 9.319, 16.225], [2.423, 2.446, 18.25], [7.498, 7.506, 20.045], [7.394, 3.394, 18.239], [4.004, 1.111, 23.777], [2.254, 8.852, 22.015], [3.57, 9.284, 16.398], [5.755, 6.328, 21.821], [2.248, 6.131, 19.638], [4.004, 2.486, 22.306], [9.254, 3.597, 22.017], [5.754, 5.071, 23.402], [7.501, 3.921, 23.832], [4.003, 7.738, 22.304], [0.647, 3.561, 18.204], [7.503, 9.169, 23.829], [4.059, 8.779, 18.485], [3.965, 2.235, 20.285], [0.505, 3.918, 23.832], [9.193, 4.504, 18.026], [5.755, 10.32, 23.406], [9.256, 8.848, 22.014], [0.501, 6.359, 23.782], [9.504, 0.976, 19.728], [4.082, 7.5, 20.141], [9.258, 6.321, 21.821], [2.3, 1.062, 19.735], [2.248, 6.326, 21.823], [4.005, 3.921, 23.832], [0.505, 4.97, 19.79], [0.433, 8.766, 18.561], [0.504, 7.732, 22.307], [0.892, 3.449, 16.121], [5.819, 6.096, 19.611], [2.015, 2.825, 13.904], [0.505, 9.168, 23.834], [7.504, 6.362, 23.774], [5.427, 2.318, 18.185], [2.254, 5.07, 23.405], [7.503, 2.484, 22.308], [4.04, 4.188, 15.944], [7.491, 4.895, 19.921], [0.504, 2.483, 22.306], [5.754, 3.604, 22.012], [3.94, 10.25, 19.881], [9.314, 7.361, 18.07], [0.556, 2.316, 20.169], [5.757, 1.078, 21.825], [9.254, 5.069, 23.406], [0.502, 1.109, 23.778], [9.93, 1.832, 17.977], [9.81, 5.872, 15.806], [6.334, 4.386, 15.055], [7.629, 2.297, 16.609], [2.18, 10.244, 18.163], [6.345, 7.851, 14.714], [2.806, 4.655, 14.276], [8.976, 0.668, 16.365], [8.991, 9.938, 18.504], [5.241, 0.869, 15.55], [3.297, 1.543, 10.931], [5.67, 7.477, 18.025], [2.236, 7.703, 18.353], [2.736, 8.876, 13.425], [5.974, 4.782, 17.883]]}, "structure_after_r2SCAN": {"cell_angstrom": [10.5, 10.5, 29.0], "elements": "O Si O O O O O O O O O O O Si Si Si O O Si Si O O O O Si Si O Si Si O Si O Si O O O O Si O Si Si O O O Si O O O O O Si O O O O O O O Si O Si O Si O O Si Si Si Si O O O O Hf O O O Hf O O O Hf O O Hf O O Hf Hf O O Hf O O O O Hf O O O O Hf Hf O Hf O Hf Hf O Hf O O O Hf O O Hf O O Hf O O O Hf Hf O Hf O O O O Hf Hf O O Hf O O O O O Hf O O Tl Tl O O Tl Lu Lu O Tl Tl O O Tl O", "tags": "10011000111011110011001000001110011011000111110101101001111000011100110012112122211122112221111112212122222121121222112122112111221221122111222111111111111111", "positions_angstrom": [[7.446, 8.937, 11.91], [8.002, 7.991, 6.052], [7.133, 3.147, 7.423], [8.041, 6.452, 9.425], [1.289, 6.477, 10.712], [8.863, 3.274, 5.515], [6.727, 7.056, 5.666], [1.797, 2.548, 8.502], [9.865, 7.572, 12.234], [4.732, 5.468, 13.015], [1.517, 6.354, 13.406], [3.029, 1.208, 6.588], [9.651, 10.226, 12.12], [6.162, 9.983, 11.972], [9.764, 3.551, 11.628], [1.838, 2.508, 14.887], [7.755, 9.486, 5.39], [6.931, 1.698, 5.166], [4.928, 4.96, 11.526], [2.95, 10.52, 16.272], [6.109, 5.636, 7.798], [7.339, 0.576, 7.527], [10.36, 3.572, 10.113], [2.779, 5.827, 8.404], [5.842, 5.8, 6.211], [6.678, 1.872, 8.294], [9.803, 2.257, 7.971], [6.895, 0.259, 5.968], [4.608, 8.837, 9.447], [1.751, 0.262, 12.264], [0.502, 6.356, 12.158], [10.271, 7.116, 8.183], [10.006, 3.238, 6.652], [10.97, 1.701, 14.846], [5.543, 3.415, 11.56], [5.298, 10.439, 5.97], [5.956, 5.727, 10.553], [6.864, 2.494, 11.323], [10.113, 4.796, 7.098], [2.876, 5.554, 6.804], [8.895, 7.682, 8.842], [7.108, 2.095, 9.787], [8.148, 3.352, 11.782], [5.192, 9.798, 10.639], [9.052, 8.836, 11.585], [10.418, 2.251, 12.316], [8.03, 8.326, 7.637], [3.497, 5.132, 10.751], [1.516, 6.285, 6.219], [5.351, 9.756, 13.318], [0.34, 0.769, 11.767], [4.183, 9.732, 8.136], [6.678, 1.057, 12.044], [0.881, 2.665, 6.003], [4.234, 6.1, 6.08], [9.222, 8.761, 9.976], [2.987, 1.387, 15.399], [3.42, 7.838, 9.991], [2.724, 6.336, 9.95], [3.01, 3.944, 6.611], [10.464, 6.344, 6.76], [6.355, 4.455, 5.396], [4.367, 0.51, 7.174], [10.122, 4.98, 12.26], [0.364, 0.988, 10.115], [6.443, 6.392, 9.187], [2.219, 2.569, 6.922], [7.271, 3.165, 5.81], [0.335, 2.313, 9.206], [5.814, 7.866, 9.026], [9.401, 7.14, 5.753], [5.075, 1.674, 8.076], [6.825, 10.544, 18.433], [10.012, 10.949, 23.143], [1.585, 9.646, 16.192], [1.312, 10.84, 19.71], [6.512, 9.486, 21.75], [9.971, 6.627, 19.399], [3.012, 1.709, 21.563], [3.013, 4.234, 21.751], [8.263, 1.743, 23.519], [8.225, 9.208, 17.823], [4.779, 5.652, 19.376], [1.167, 8.08, 19.893], [8.262, 8.367, 22.039], [4.761, 6.993, 23.51], [2.889, 5.578, 17.65], [4.71, 4.374, 17.716], [3.013, 10.951, 23.144], [4.764, 9.801, 23.57], [10.01, 1.703, 21.56], [6.31, 1.68, 19.473], [8.295, 2.588, 19.656], [8.251, 9.939, 16.005], [3.122, 3.028, 17.993], [8.266, 8.113, 19.799], [8.144, 4.031, 17.973], [4.763, 1.743, 23.514], [3.013, 9.484, 21.752], [4.435, 9.81, 16.211], [6.513, 6.96, 21.558], [2.989, 6.723, 19.382], [4.762, 3.118, 22.044], [10.012, 4.229, 21.754], [6.513, 5.702, 23.14], [8.259, 4.553, 23.569], [4.761, 8.37, 22.041], [1.356, 4.176, 17.96], [8.261, 9.801, 23.566], [4.858, 9.389, 18.308], [4.706, 2.882, 20.0], [1.264, 4.55, 23.569], [9.945, 5.19, 17.742], [6.513, 10.952, 23.143], [10.014, 9.48, 21.751], [1.26, 6.991, 23.519], [10.236, 1.598, 19.473], [4.877, 8.118, 19.912], [10.016, 6.953, 21.558], [3.038, 1.661, 19.468], [3.007, 6.958, 21.56], [4.763, 4.552, 23.569], [1.246, 5.575, 19.546], [1.198, 9.363, 18.286], [1.262, 8.364, 22.044], [1.69, 3.875, 15.833], [6.571, 6.696, 19.366], [2.554, 3.174, 13.577], [1.263, 9.8, 23.571], [8.262, 6.994, 23.511], [6.211, 2.9, 17.924], [3.012, 5.702, 23.142], [8.261, 3.116, 22.045], [4.671, 4.582, 15.761], [8.253, 5.508, 19.664], [1.263, 3.115, 22.043], [6.512, 4.235, 21.749], [4.674, 10.89, 19.639], [10.06, 8.007, 17.811], [1.288, 2.934, 19.884], [6.515, 1.709, 21.562], [10.013, 5.701, 23.143], [1.26, 1.741, 23.515], [10.488, 2.549, 17.742], [10.035, 6.64, 15.533], [6.847, 4.794, 14.689], [8.309, 3.08, 16.251], [2.914, 10.844, 17.874], [6.414, 8.218, 14.862], [3.084, 5.045, 14.376], [9.474, 1.334, 16.176], [9.742, 10.585, 18.202], [5.787, 1.315, 15.026], [3.208, 1.946, 11.309], [6.438, 8.079, 17.787], [3.03, 8.315, 18.16], [2.76, 8.928, 13.416], [6.699, 5.391, 17.644]]}, "run_times": ["melt and quench of 2 cells with the learned potential PET-MAD, 64 runs (158 atoms): 1,978 to 5,809 s each on 4 vCPUs (AMD EPYC, Intel Xeon).", "r²SCAN relaxation, 126 runs (158 atoms): 113 to 1,008 s each on 16 vCPUs (AMD EPYC, Intel Xeon).", "HSE06 single point, 3 runs (158 atoms): 393 to 486 s each on 16 vCPUs (AMD EPYC)."]}